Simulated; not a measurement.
{"material": "amorphous Zr₅₀Te₅₀ oxide", "nominal_atomic_percent": {"O": 66.67, "Te": 16.67, "Zr": 16.67}, "how_its_cells_were_made": "The learned potential PET-MAD-S 1.6 cooled 6 melts of about 102 atoms (starting temperature 3500 to 3800 K) at 78 to 84 K/ps, with its pressure corrected to DFT's, to 45% of their starting temperature, and then to 300 K in a few ps. VASP, in r²SCAN+rVV10 without spin, then relaxed each glass's atoms and volume at 0 K. Springs kept the hot anions from pairing. So fast a quench leaves more disorder than a real glass has, and the composition may really crystallise or unmix.", "cell": "Number 4 of 6. One cell's values scatter about the glass's.", "atoms_in_the_cell": {"O": 68, "Te": 17, "Zr": 17}, "structure": {"method": "A learned potential's quench, last relaxed in r²SCAN+rVV10 by our DFT code.", "cubic_cell_side_angstrom": 11.546, "positions_angstrom": {"O": [[3.21, 11.3, 7.08], [1.03, 2.98, 10.56], [7.43, 0.87, 0.15], [11.51, 7.65, 5.36], [11.34, 4.12, 8.2], [6.92, 5.73, 3.64], [10.08, 8.76, 3.18], [2.21, 10.05, 1.55], [1.96, 2.8, 7.49], [2.34, 1.14, 0.89], [10.91, 9.67, 8.72], [11.13, 1.84, 0.99], [0.29, 2.3, 4.02], [5.24, 5.75, 7.86], [0.59, 0.35, 7.87], [4.5, 9.58, 3.33], [8.46, 9.86, 7.13], [4.96, 6.72, 5.37], [10.83, 7.14, 7.86], [6.29, 9.22, 9.03], [7.8, 3.7, 1.54], [1.31, 8.29, 10.1], [0.57, 4.75, 5.6], [4.82, 1.38, 11.18], [9.77, 4.42, 10.95], [9.06, 5.42, 8.7], [7.5, 8.26, 2.55], [1.78, 3.85, 1.47], [6.17, 6.07, 1.03], [9.93, 7.56, 10.67], [5.22, 0.81, 5.38], [6.06, 3.43, 4.71], [7.71, 5.56, 6.36], [3.03, 8.86, 5.66], [4.36, 3.18, 1.42], [6.39, 3.9, 10.87], [3.16, 0.21, 3.58], [2.55, 6.55, 6.67], [10.29, 1.06, 6.0], [9.63, 6.22, 4.23], [1.47, 5.8, 9.01], [3.77, 10.5, 9.97], [10.67, 4.26, 2.42], [4.11, 6.99, 10.01], [3.92, 3.49, 9.27], [10.06, 1.43, 8.93], [5.86, 0.44, 8.86], [6.98, 6.39, 10.05], [11.45, 8.3, 1.1], [6.13, 3.16, 7.55], [6.01, 1.49, 2.71], [0.88, 6.2, 2.9], [0.42, 11.17, 11.07], [7.87, 0.79, 7.23], [9.62, 10.23, 0.5], [10.85, 9.9, 6.19], [8.9, 6.2, 1.46], [8.8, 3.17, 7.1], [2.45, 1.21, 9.43], [2.52, 7.31, 1.16], [3.39, 4.79, 11.25], [8.6, 10.85, 9.59], [9.18, 3.24, 4.42], [2.88, 4.27, 3.69], [0.47, 5.67, 11.34], [7.59, 8.57, 11.43], [3.83, 4.01, 6.49], [5.59, 9.72, 6.07]], "Te": [[3.83, 10.82, 2.07], [6.05, 7.06, 2.62], [1.26, 7.97, 2.42], [4.86, 2.14, 4.09], [7.65, 2.3, 8.33], [9.42, 4.95, 6.92], [3.4, 4.79, 1.89], [2.2, 11.01, 8.65], [9.17, 0.31, 11.06], [10.12, 1.6, 4.25], [7.79, 8.13, 9.63], [4.05, 7.64, 6.75], [5.41, 11.18, 10.5], [9.69, 8.02, 4.84], [3.93, 2.49, 7.63], [0.69, 0.33, 1.28], [0.31, 8.57, 7.11]], "Zr": [[4.0, 10.57, 5.23], [7.91, 5.16, 11.52], [11.36, 3.9, 0.56], [6.71, 10.54, 7.46], [2.3, 6.67, 10.72], [11.28, 9.21, 10.65], [1.69, 4.83, 7.2], [0.38, 2.2, 8.78], [6.3, 2.45, 0.89], [9.93, 11.25, 7.6], [9.16, 8.23, 1.3], [2.98, 2.64, 11.11], [10.94, 5.87, 9.58], [5.84, 4.98, 6.04], [0.83, 4.33, 3.73], [8.76, 4.79, 3.13], [5.11, 5.34, 9.77]]}}, "density": {"method": "The volume that VASP's r²SCAN+rVV10 gave after the learned potential's quench.", "known_error": "It was 4% from the measured density (root mean square) in 45 oxide glasses and dense films.", "g_per_cm3": 5.19}, "thermal_conductivity": {"method": "Calculated by the harmonic theory of Allen and Feldman, in r²SCAN+rVV10 without spin, by our plane-wave PAW DFT code. That relaxed the cell's atoms again at its volume, to 0.003 eV/Å, and found its force constants by perturbation theory, at 500 eV and Γ. They were interpolated to 4×4×4 wavevectors, with the long-ranged forces of the Born charges. A mode's diffusivity sums its couplings to the others by the heat flux, and we gave that sum's delta function a Gaussian's standard deviation of 0.99 meV, which is four spacings of the lower half of the modes. The modes have Bose–Einstein statistics, and the structure is frozen at every temperature. Anharmonicity, the long free paths of sound waves, any electrons' heat and a film's interfaces are left out.", "known_error": "It usually reads low, and it failed its check on films. For about 55 bulk oxide glasses at room temperature, it gave a median 0.8 of the measured value, and 0.65 to 1.1 for eight in ten. About a quarter of those were measured as diffusivities, which we multiplied by our own heat capacities. For 19 oxide and nitride films the median was 0.8 too, but that range was 0.5 to 1.6, and it predicted the changes between one laboratory's films no better than assuming none. In–Zn and In–Ga–Zn oxides read 0.45 to 0.75, and no oxide of Hf or Zr could be checked. Other temperatures are nearly unchecked, and the cold values can be much lower still, as Si₃N₄'s was at 100 K.", "at_300_k_w_per_m_k": 0.59, "along_x_y_and_z_at_300_k_w_per_m_k": [0.588, 0.62, 0.561], "by_temperature_w_per_m_k": {"100 K": 0.317, "150 K": 0.422, "200 K": 0.497, "250 K": 0.551, "300 K": 0.59, "400 K": 0.639, "500 K": 0.667, "600 K": 0.685}}, "dielectric_response": {"method": "Perturbation theory in r²SCAN+rVV10 by our DFT code, on a shifted 2×2×2 mesh, with the ions' part from the harmonic modes at Γ. One soft mode can dominate that part in a cell.", "known_error": "These weren't themselves checked against measurements. In 356 oxide cells both constants were a median 2% above those of a method in VASP, whose static constant erred by about 25% against measured oxides. That one was 1.6 to 1.8 times too high for five of nine films with much La or Zr, and only 0.4 to 0.6 of the four highest measured constants, those of Nb₂O₅, SrTa₂O₆, LaLuO₃ and a bismuth borate.", "electronic_dielectric_constant": 4.29, "static_dielectric_constant": 17.1, "mean_born_charges_e": {"O": -2.31, "Te": 4.0, "Zr": 5.26}}, "run_times": ["r²SCAN+rVV10 relaxation, perturbation theory with a field and Allen–Feldman sums in our DFT code (102 atoms): 636 s on 16 vCPUs (AMD EPYC)."]}